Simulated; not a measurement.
{"formula": "Zr2MnSi2", "space_group": "P4/mbm", "property": "Bader charges", "method": {"name": "r²SCAN, with Bader's analysis of the density", "program": "our DFT code", "known_error": "In our tests on over 100 crystals, our DFT code's and VASP's mean charges of an element differed by 0.01 e in the median, and by about 0.3 e at most, in perchlorates, where our DFT code's match a calculation with all the electrons."}, "notes": ["A Bader charge is not an oxidation state: in a salt it's usually smaller, and in an alloy it also counts how the atoms share the space.", "Our own script averages the atoms' charges, and gives any maximum of the density on a bond between two like atoms of a non-metal or metalloid to those atoms.", "Electrons between the atoms, as in an electride, count as an atom's unless the density has a maximum there.", "The remaining notes are on the crystal's structure and ground state.", "r²SCAN can give a metal moments that are too large, or that the real one lacks, and can choose the wrong order."], "caution": "The crystal's structure or ground state is in some doubt; see the notes after the results.", "values": {"mean_charges_e": {"Zr": 1.38, "Mn": 0.08, "Si": -1.42}, "mean_basin_volumes_Å3": {"Zr": 14.8, "Mn": 15.7, "Si": 20.0}}, "structure": {"cell": {"a": 6.608, "c": 3.91}, "sites": [["Zr", "4g", 0.1742, 0.6742, 0], ["Mn", "2b", 0, 0, 0.5], ["Si", "4h", 0.3721, 0.8721, 0.5]], "relaxed_in": "r²SCAN", "starting_structure": "a calculated one from the Alexandria database"}, "ground_state": {"method": "r²SCAN", "program": "our DFT code", "energy_above_hull_meV_per_atom": 70, "magnetic_order": "ferromagnetic"}, "notes_on_the_results": {"notes": ["The remaining notes are on the crystal's structure and ground state.", "Another structure of this formula, one built by analogy with a form of Zr₂CoSi₂, in space group C2/m, lies 25 meV per atom below the crystal."]}, "run_times": {"this_property": ["Our DFT code, r²SCAN single point with Bader charges (10 atoms, 504 k-points, spin-polarised): 2.9 min on 4 vCPUs (Intel Xeon)."]}}